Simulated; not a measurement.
{"formula": "YNbO4", "space_group": "C2/c", "property": "point defect", "of": {"defect": "Fe on Nb's site"}, "method": {"name": "r²SCAN supercell at one k-point, searched from several starting structures in PBEsol, relaxed in VASP, given its energies by single points in our DFT code, corrected for its size, and set against HSE06's band edges", "program": "VASP 6.6.1 for the supercells' structures, with our DFT code for their energies, our DFT code for the band edges and the permittivity, and pydefect 0.10.1 for the correction", "known_error": "Twenty-nine levels of Ti to Cu, nearly all in tetrahedral semiconductors, were 0.2 eV from measured ones on average, but both in gaps of over 3.5 eV were 0.8 too high; formation energies were 0.5 eV off for Schottky and Frenkel pairs, nearly all in halides, and a like calculation of neutral oxygen vacancies was 0.8 eV off. All those tests but the oxygen vacancies' had VASP's energies for the supercells, and not our DFT code's. The cells weren't relaxed again in our DFT code, which would usually change the energies only slightly. A capture's relaxation and emission peak are more sensitive to that."}, "notes": ["Charges from +1 to −4 were calculated, in a supercell of 60 atoms whose images lie 9.8 Å apart. There, at one mean-value k-point, away from Γ, VASP relaxed 26 defect structures with PBEsol, and then, with r²SCAN, the best at each charge that the defect held. A relaxation stops, often at its first step in the second functional, once it is predicted to gain under 4 meV more in the first or 8 meV in the second, and that gain is counted. One that runs out of steps may have up to 50 meV left. The size correction (after Kumagai and Oba) uses a static permittivity of 13 to 30 by axis.", "Where Fe has a partly filled d or f shell, its levels are less sure, since r²SCAN misplaces such a shell.", "The remaining notes are on the crystal's structure and ground state.", "In a wide-gap oxide of Ti, V, Nb, Ta, Mo or W, the gap in r²SCAN is typically 0 to 15% below the measured edge of absorption, by our tests."], "caution": "Some of these results are doubtful; see the notes after them.", "values": {"host_band_gap_eV": 5.24, "stable_charges": [1, 0, -1, -2, -3], "transition_levels": [{"charges": "+1/0", "above_valence_band_eV": 1.34, "below_conduction_band_eV": 3.89}, {"charges": "0/-1", "above_valence_band_eV": 2.1, "below_conduction_band_eV": 3.14}, {"charges": "-1/-2", "above_valence_band_eV": 2.17, "below_conduction_band_eV": 3.07}, {"charges": "-2/-3", "above_valence_band_eV": 4.79, "below_conduction_band_eV": 0.45}], "formation_energy_with_fermi_level_at_valence_band_top_eV": {"+1": 0.46, "0": 1.8, "-1": 3.9, "-2": 6.08, "-3": 10.86}, "formation_energy_with_fermi_level_in_mid_gap_eV": 0.84, "growth_for_these_energies": {"favours_the_defect": "most", "chemical_potentials_from_elements_at_0_K_eV": {"Fe": -2.72, "Nb": -8.34}, "in_equilibrium_with": ["O₂ gas at 1000 K and 1 bar", "solid Y₃Fe₅O₁₂ from the Materials Project", "solid Y₁₁Nb₃O₂₄ (structure by analogy)"]}, "unpaired_electrons": {"+1": 2, "0": 3, "-1": 4, "-2": 5, "-3": 4}, "capture_of_a_carrier": {"charge_before": -1, "captures": "electron", "zero_phonon_line_eV": 3.07, "relaxation_energy_eV": 1.32, "mean_phonon_energy_meV": 70, "huang_rhys_factor": 19.1, "classical_barrier_to_nonradiative_capture_eV": 0.57, "emission_peak_if_radiative_eV": 1.74, "emission_width_at_300_K_eV": 0.76}}, "structure": {"cell": {"a": 7.084, "b": 10.985, "c": 5.093, "beta": 131.81}, "sites": [["Y", "4e", 0, 0.1285, 0.25], ["Nb", "4e", 0, 0.6081, 0.25], ["O", "8f", 0.1604, 0.2896, 0.6617], ["O", "8f", 0.2469, 0.4675, 0.2017]], "relaxed_in": "r²SCAN", "starting_structure": "a measured one from the Crystallography Open Database"}, "ground_state": {"method": "r²SCAN", "program": "our DFT code", "energy_above_hull_meV_per_atom": 0, "magnetic_order": "none"}, "notes_on_the_results": {"notes": ["Aligned by the mean electrostatic potential, HSE06's valence-band top lies 0.71 eV below r²SCAN's, and its conduction-band bottom 0.43 eV above r²SCAN's, whose gap is 4.10 eV with the supercell's settings. Unless it is said below, a deep level stays put while those edges move, so its depth changes by that edge's shift.", "The formation energies and levels are from single points in our DFT code with r²SCAN, at the same k-point, on the structures that VASP relaxed: the perfect cell's and the defect's at charges of +1, 0, −1, −2 and −3. The elements' energies are our DFT code's too, as the chemical potentials are. The structures, the spins, the orbitals that decide which states count and the relaxation that follows a capture are VASP's. So are r²SCAN's own gap and band edges above, and the energy by which the perfect crystal traps a carrier, which therefore compares only roughly with the energies here.", "At a charge of −3, with four unpaired electrons and 90% of the atoms' spin on one Fe, it has 4 O at 1.93 to 2.07 Å, where Nb had 4 O at 1.85 to 1.92 Å. At a charge of −2, with five unpaired electrons and 84% of the atoms' spin on one Fe, it has 4 O at 1.87 to 1.97 Å, where Nb had 4 O at 1.85 to 1.92 Å. At a charge of −1, with four unpaired electrons and 85% of the atoms' spin on one Fe, it has 4 O at 1.79 to 1.84 Å, where Nb had 4 O at 1.85 to 1.92 Å. At a charge of 0, with three unpaired electrons and 82% of the atoms' spin on one Fe, it has 4 O at 1.71 to 1.81 Å, where Nb had 4 O at 1.85 to 1.92 Å. At a charge of +1, with two unpaired electrons and 77% of the atoms' spin on one Fe, it has 4 O at 1.66 to 1.69 Å, where Nb had 4 O at 1.85 to 1.92 Å.", "At a charge of −1 the defect can capture an electron from the conduction-band bottom, which frees 3.07 eV. The atoms then move, by 2.2 amu^½ Å in mass-weighted distance, and give 1.32 eV to phonons, so the emission peaks at 1.74 eV. Of that relaxation, 0.47 eV is the correction for the cell's size, mostly for the ions' polarisation beyond it. The motion and its forces are only those within the cell. By the forces that set off that motion, the phonons' mean energy is 70 meV, and so the Huang–Rhys factor is 19. That makes the band 0.71 eV wide at half its height in the cold, and 0.76 eV at 300 K. The two states' parabolas cross 0.57 eV up, which is the classical barrier to capture without light. Any error in HSE06's gap passes into these energies. Stiff modes rule the phonons' mean energy, so the Huang–Rhys factor is a lower bound. This isn't the light of a transition within Fe's own d or f shells, which wasn't calculated. The electron is taken from its band's edge, though by this method it first traps itself in this crystal, by 0.65 eV, which would lower the zero-phonon line by as much. In our tests in GaN, this method's emission peaks were 0.15 to 0.9 eV too low.", "O₂ is taken as no richer than at 1000 K and 1 bar, and all else is at 0 K. With the Fermi level less than 2.20 eV below the conduction-band bottom its energy is below zero, so it would form until it had pushed the Fermi level back.", "By this method, the last electron at a charge of −3 is bound hardly more deeply, if at all, than one that traps itself in the perfect crystal, which gains 0.65 eV with its self-interaction avoided. So it may belong or pass to the host, and that charge may not be stable. The charge −1 is stable by only 0.03 eV, which is within this method's error, so it may not be stable at all. Only the nearest neighbours are listed, so longer bonds may be left out. In such a compound of Nb, HSE06's gap may be too wide as well as too narrow, and the levels' depths err with it. The edges' error also passes into the formation energies of charged states, and of those with a shallow or localised carrier."]}, "run_times": {"this_property": ["Our DFT code, r²SCAN single point, 7 runs: from 4 s (12 atoms, 75 k-points) to 3.0 min (60 atoms, 1 k-point, spin-polarised, charged cell) on 4 vCPUs (Intel Xeon), summing to 12 min.", "Our DFT code, HSE06 single point with band energies (12 atoms, 45 k-points, bands at 6 k-points): 35 s on 16 vCPUs (Intel Xeon).", "Our DFT code, r²SCAN single point with band energies (12 atoms, 128 k-points, bands at 4 k-points): 9 s on 4 vCPUs (Intel Xeon).", "Our DFT code, r²SCAN DFPT Γ-point phonons, permittivity and Born charges with their ground state (12 atoms, 75 k-points): 2.4 min on 16 vCPUs (Intel Xeon).", "pydefect, finite-size charge corrections, 28 runs: 2 to 3 s each on 4 vCPUs, summing to 59 s.", "Its runs, timed or not, include those on the perfect crystal, and any on an element, but not those behind its hull of competing phases."]}}